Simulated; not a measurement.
{"formula": "TaN", "space_group": "Fm-3m", "property": "relaxed structure and ground state", "method": {"name": "B3LYP", "program": "dft", "in_general": "The crystal is relaxed with density functional theory in a plane-wave PAW code, using B3LYP, a hybrid functional that was fitted to molecules, with a fifth of exact exchange, with spin. DFT starts from a learned potential's guess (PET-MAD or PET-OMat) where that lies near the starting structure, and from the starting structure too where the guess goes far. A few collinear magnetic orders are tried wherever a moment survives, and the relaxation keeps the starting symmetry unless such an order lowers it. All this is at 0 K, for perfectly ordered crystals, without zero-point energy, spin–orbit coupling, a Hubbard U or long-range dispersion forces. Here r²SCAN relaxes each crystal first and searches its magnetic orders. B3LYP then relaxes it again on a coarser k-mesh, and its energy is corrected to the usual mesh by the change that r²SCAN shows between the two. In HSE06, where we tested it, that leaves an error of about 2 meV per atom in an insulator, and up to 20 in a metal. Where both functionals give a crystal no moments and a gap of over 0.15 eV, and r²SCAN shows that the coarser mesh displaces its structure, that is corrected in the same way."}, "notes": ["B3LYP began from r²SCAN's result, and ran on a coarser k-mesh. Its energy is corrected to the usual mesh by the change that r²SCAN shows between the two, which in a metal leaves it uncertain by 5 to 20 meV per atom."], "values": {"volume_Å3_per_atom": 10.86, "density_g_per_cm3": 14.91, "formation_energy_eV_per_atom": -0.776, "band_gap_eV": 0.0, "magnetic_order": "none"}, "structure": {"cell": {"a": 4.428}, "sites": [["Ta", "4a", 0, 0, 0], ["N", "4b", 0.5, 0.5, 0.5]], "relaxed_in": "B3LYP", "starting_structure": "a calculated one from the Materials Project", "before_relaxation": {"space_group": "Fm-3m", "cell": {"a": 4.423}, "sites": [["Ta", "4a", 0, 0, 0], ["N", "4b", 0.5, 0.5, 0.5]]}}, "notes_on_the_results": {"notes": ["Relaxed TaN: space group Fm-3m, 2 atoms in the primitive cell, 10.86 Å³ per atom, 14.91 g/cm³", "Neighbours: Ta has 6 N at 2.21 Å and 12 Ta at 3.13 Å [TaN₆ octahedron]. N has 6 Ta at 2.21 Å.", "Formation energy: −0.776 eV per atom, from bcc Ta (space group Im-3m) and N₂ molecules.", "Magnetism: no moments. No lower state with moments came from a search in r²SCAN, or from a start with high spins in B3LYP. B3LYP wasn't started with opposed spins, with which it often opens a gap in a salt whose d levels are partly filled. So such a state may lie lower.", "r²SCAN had relaxed the crystal to 10.62 Å³ per atom.", "Band gap (B3LYP): none, so it is a metal."]}, "run_times": {"this_calculation": ["r²SCAN single point, 6 runs (2 atoms): from 2 s (432 k-points, spin-polarised) to 6 s (14×14×14 k-mesh, spin-polarised, light settings) on 4 vCPUs, summing to 20 s.", "r²SCAN relaxation, 2 runs (2 atoms, 4 steps): 5 s (16×16×16 k-mesh) and 22 s (21×21×21 k-mesh) on 4 vCPUs.", "r²SCAN+U single point, 12 runs: from 2 s (2 atoms, 432 k-points, spin-polarised) to 13 s (4 atoms, 1,372 k-points, spin-polarised, light settings) on 4 vCPUs (AMD EPYC), summing to 63 s.", "r²SCAN+U search for the lowest filling of the orbitals (2 atoms, 5×5×5 k-mesh, spin-polarised, light settings): 4 s on 4 vCPUs (AMD EPYC).", "B3LYP single point, 4 runs (2 atoms, 2,000 k-points): from 14 s to 24 s (spin-polarised) on 16 vCPUs (AMD EPYC), summing to 76 s.", "PBEsol+U single point (2 atoms, 5×5×5 k-mesh, spin-polarised): 1 s on 4 vCPUs (Intel Xeon).", "B3LYP relaxation (2 atoms, 2,000 k-points, 5 steps): 63 s on 16 vCPUs (AMD EPYC).", "Together these used 45 vCPU-minutes."]}}